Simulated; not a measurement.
{"formula": "Zr5Ru6Sb", "space_group": "Immm", "property": "optical response and colour of a metal", "method": {"name": "r²SCAN", "program": "our DFT code", "known_error": "In our tests on 21 metals, its reflectance near 633 nm missed the measured one by 4 percentage points in the median, but by 19 to 28 in copper, TiN and AuAl₂, and in an earlier test by 38 in VN."}, "notes": ["The spectrum is that of independent particles, without local fields or spin–orbit coupling. The free electrons' damping isn't calculated, but taken as 0.1 eV. The transitions between bands are smeared by 0.1 eV, and their lifetimes, which would smooth peaks and dips, are left out.", "A reflectance is a flat surface's at normal incidence, and the colour is that of its mirror reflection in daylight. They and ε are means over polarisations. The film is free-standing and has that mean ε, and the sunlight is AM1.5G. The sphere is far smaller than the wavelength, and a value for a range is a mean over photon energy. The dip is the lowest clear local minimum from 390 to 750 nm, and its place is only rough.", "The lowest plasmon is taken as the first energy at which ε₁ rises through zero with an ε₂ under 2, or under 5 if that zero is sharp. The strongest peak of energy loss can lie far higher. Over 8 eV ε₁ often grazes zero, so the plasmon can be many eV wide, and another zero could have counted. Its energy hasn't been tested against measurement."], "values": {"unscreened_plasma_energy_of_free_electrons_eV": 2.77, "least_unscreened_plasma_energy_over_polarisations_eV": 2.13, "polarisation_of_plasmon_and_onset": "along b", "lowest_plasmon_eV": 13.65, "interband_onset_eV": null, "reflectance_percent": {"450 nm": 51, "550 nm": 51, "633 nm": 50, "650 nm": 49}, "permittivity_at_633_nm": {"ε1": 13, "ε2": 22}, "dip_in_reflectance": {"wavelength_nm": 660, "reflectance_percent": 49}, "interband_ε2": {"0.5 eV": 39, "0.75 eV": 24, "1 eV": 24, "1.25 eV": 29, "1.5 eV": 31, "2 eV": 22, "3 eV": 22, "5 eV": 16}, "colour_CIELAB": {"L*": 76, "a*": 0, "b*": 0, "C*": 0}, "sunlight_absorbed_by_an_opaque_piece_percent": 47, "daylight_through_a_10_nm_film_percent": 19, "width_of_hyperbolic_range_eV": 0.0, "absorption_of_a_small_sphere_in_water_um2_per_um3": {"400 to 700 nm": 8.5, "700 to 1350 nm": 3.5}, "mean_interband_ε2_from_800_to_2500_nm": 28}, "structure": {"cell": {"a": 4.587, "b": 6.489, "c": 13.815}, "sites": [["Zr", "2a", 0, 0, 0], ["Zr", "4i", 0, 0, 0.3372], ["Zr", "4j", 0.5, 0, 0.1685], ["Ru", "4h", 0, 0.2525, 0.5], ["Ru", "8l", 0, 0.2495, 0.1663], ["Sb", "2d", 0.5, 0, 0.5]], "relaxed_in": "r²SCAN", "starting_structure": "a guess, made by putting other elements into another crystal's structure, and relaxing or resizing it with learned potentials"}, "ground_state": {"method": "r²SCAN", "program": "our DFT code", "energy_above_hull_meV_per_atom": 40, "magnetic_order": "none"}, "repeats": [{"of": "a metal's optical spectrum", "report": ["Where the record gives no value, any figure that this repeat has for it isn't a value either.", "Optical spectrum by independent particles, in VASP with r²SCAN, on the structure that r²SCAN relaxed in our DFT code, without local fields or spin–orbit coupling. It takes from our DFT code what the highest bands add to ε₁. The free electrons' damping isn't calculated, but taken as 0.1 eV. VASP smears the transitions by 0.25 eV, against 0.1 in our DFT code, so more of the lowest ones' absorption can show at 0.5 eV.", "The free electrons' plasma energy is 2.56 eV (2.7 along a, 2.9 along b and 2.0 along c). The plasmon is given for light polarised along b, where the crystal conducts best. That polarisation's ε₁ first rises through zero at 0.47 eV, but with an ε₂ of 35 that is too damped to count as a plasmon. The lowest zero that is sharp, or has little loss, is the plasmon at 13.51 eV.", "The transitions between bands give a mean ε₂ of 43 at 0.5 eV, 26 at 1 eV, 22 at 2 eV, 22 at 3 eV and 16 at 5 eV. For light polarised along b, their ε₂ is already over 1 at 0.3 eV, the lowest energy that is looked at, so no onset is given. A clear window, in which it stays under 1 just above the plasmon, is looked for only where the plasmon lies under 5 eV.", "At 633 nm (1.96 eV) the mean ε is 12 + 22i, which carries no surface plasmon at this wavelength, so that the quality −ε₁/ε₂ counts as 0, and a flat surface reflects 51%, as a mean over polarisations.", "It reflects 51% at 450 nm, 50% at 550 nm and 51% at 650 nm, with a dip to 50% at 590 nm. In daylight that is a lightness L* of 76, with a* = 0 (red is positive and green negative) and b* = 0 (yellow is positive and blue negative), for a chroma of 0.", "An opaque piece absorbs 47% of sunlight (AM1.5G), and a free film 10 nm thick, with its ε averaged over directions, would pass 19% of daylight.", "A sphere of it in water, far smaller than the wavelength, has a cross-section for absorption, in μm² for each μm³, of 8.5 from 400 to 700 nm and 3.5 from 700 to 1350 nm, as means over photon energy. It has no strong, clear peak between 0.5 and 5 eV, but rises to 33 by 5 eV. The sphere's plasmon needs ε₁ near −3.5 and a small ε₂.", "From 800 to 2500 nm the transitions between bands give a mean ε₂ of 29. Within that range their ε₂ is 43 at 0.5 eV, 27 at 0.75 eV, 26 at 1 eV, 29 at 1.25 eV and 28 at 1.5 eV.", "From 3.93 eV to 4.22 eV, ε₁ is negative for one polarisation and positive for another, and that is the widest of several such stretches. But to count as hyperbolic it has to be larger in size than ε₂ in both, and no such range is 0.05 eV wide. Within that stretch it comes nearest at 4.09 eV, where ε is −1.0 + 20i along a, 1.1 + 21i along b and −0.36 + 20i along c.", "These values are from the mean of the spectra on several k-meshes, whose plasma energies are 2.5, 2.6 and 2.6 eV."]}], "notes_on_the_results": {"notes": ["The free electrons' plasma energy is 2.77 eV (2.9 along a, 3.2 along b and 2.1 along c). The plasmon is given for light polarised along b, where the crystal conducts best. That polarisation's ε₁ first rises through zero at 0.51 eV, but with an ε₂ of 26 that is too damped to count as a plasmon. The lowest zero that is sharp, or has little loss, is the plasmon at 13.65 eV.", "Up to 8 eV, the mean ε₂ of the transitions between bands has a local peak of 31 at 1.4 eV. For light polarised along b, the ε₂ of the transitions between bands is already over 1 at 0.3 eV, the lowest energy that is looked at, so no onset is given. A clear window, in which it stays under 1 just above the plasmon, is looked for only where the plasmon lies under 5 eV.", "At 633 nm, depending on the polarisation, it reflects 48% along a, 53% along b and 49% along c, a contrast of 5 points.", "The absorption of a small sphere of it in water has no strong, clear peak between 0.5 and 5 eV, but rises to 33 μm² per μm³ by 5 eV. The sphere's plasmon needs ε₁ near −3.5 and a small ε₂.", "From 3.91 eV to 4.23 eV, ε₁ is negative for one polarisation and positive for another, and that is the widest of several such stretches. But to count as hyperbolic it has to be larger in size than ε₂ in both, and no such range is 0.05 eV wide. Within that stretch it comes nearest at 4.10 eV, where ε is −1.3 + 20i along a, 1.4 + 21i along b and −0.27 + 20i along c."]}, "run_times": {"this_property": ["Our DFT code, r²SCAN single point with independent-particle optics (12 atoms, 320 k-points, 160-point k-mesh for the optics, 203 bands, k·p interpolation between the k-points): 3.9 min on 4 vCPUs (AMD EPYC)."]}}